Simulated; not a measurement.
{"formula": "Ca4Rh7Sb6", "space_group": "Im-3m", "property": "optical response and colour of a metal", "method": {"name": "r²SCAN", "program": "dft", "known_error": "In our tests on 21 metals, its reflectance near 633 nm missed the measured one by 4 percentage points in the median, but by 19 to 28 in copper, TiN and AuAl₂, and in an earlier test by 38 in VN."}, "notes": ["The spectrum is that of independent particles, without local fields or spin–orbit coupling. The free electrons' damping isn't calculated, but taken as 0.1 eV. The transitions between bands are smeared by 0.1 eV, and their lifetimes, which would smooth peaks and dips, are left out.", "A reflectance is a flat surface's at normal incidence, and the colour is that of its mirror reflection in daylight. They and ε are means over polarisations. The film is free-standing and has that mean ε, and the sunlight is AM1.5G. The sphere is far smaller than the wavelength, and a value for a range is a mean over photon energy.", "The lowest plasmon is taken as the first energy at which ε₁ rises through zero with an ε₂ under 2, or under 5 if that zero is sharp. The strongest peak of energy loss can lie far higher. Over 8 eV ε₁ often grazes zero, so the plasmon can be many eV wide, and another zero could have counted. Its energy hasn't been tested against measurement."], "values": {"unscreened_plasma_energy_of_free_electrons_eV": 2.28, "lowest_plasmon_eV": 14.87, "interband_onset_eV": null, "reflectance_percent": {"450 nm": 52, "550 nm": 55, "633 nm": 54, "650 nm": 55}, "permittivity_at_633_nm": {"ε1": -1.5, "ε2": 19}, "interband_ε2": {"0.5 eV": 45, "0.75 eV": 46, "1 eV": 30, "1.25 eV": 30, "1.5 eV": 27, "2 eV": 18, "3 eV": 8.9, "5 eV": 6.0}, "plasmonic_quality_−ε1/ε2_at_633_nm": 0.08, "colour_CIELAB": {"L*": 79, "a*": -1, "b*": 3, "C*": 3}, "sunlight_absorbed_by_an_opaque_piece_percent": 44, "daylight_through_a_10_nm_film_percent": 25, "absorption_of_a_small_sphere_in_water_um2_per_um3": {"400 to 700 nm": 20, "700 to 1350 nm": 5.0}, "mean_interband_ε2_from_800_to_2500_nm": 35}, "structure": {"cell": {"a": 8.745}, "sites": [["Ca", "8c", 0.25, 0.25, 0.25], ["Rh", "2a", 0, 0, 0], ["Rh", "12d", 0.25, 0, 0.5], ["Sb", "12e", 0.32, 0, 0]], "relaxed_in": "r²SCAN", "starting_structure": "a calculated one from the Alexandria database"}, "ground_state": {"method": "r²SCAN", "program": "dft", "energy_above_hull_meV_per_atom": 0, "magnetic_order": "none"}, "notes_on_the_results": {"notes": ["The mean ε₁ first rises through zero at 0.47 eV, but with an ε₂ of 51 that is too damped to count as a plasmon. The lowest zero that is sharp, or has little loss, is the plasmon at 14.87 eV.", "The mean ε₂ of the transitions between bands is already over 1 at 0.3 eV, the lowest energy that is looked at, so no onset is given. A clear window, in which it stays under 1 just above the plasmon, is looked for only where the plasmon lies under 5 eV.", "The absorption of a small sphere of it in water has no strong, clear peak between 0.5 and 5 eV, but rises to 56 μm² per μm³ by 5 eV. The sphere's plasmon needs ε₁ near −3.5 and a small ε₂."]}, "run_times": {"this_property": ["r²SCAN single point with independent-particle optics (17 atoms, 6×6×6 k-mesh, 277 bands, k·p interpolation between the k-points): 2.3 min on 4 vCPUs (AMD EPYC)."]}}